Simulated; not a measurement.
{"formula": "Li4US5", "space_group": "I4/m", "property": "Bader charges", "method": {"name": "r²SCAN, with Bader's analysis of the density", "program": "our DFT code", "known_error": "In our tests on over 100 crystals, our DFT code's and VASP's mean charges of an element differed by 0.01 e in the median, and by about 0.3 e at most, in perchlorates, where our DFT code's match a calculation with all the electrons."}, "notes": ["A Bader charge is not an oxidation state: in a salt it's usually smaller, and in an alloy it also counts how the atoms share the space.", "Our own script averages the atoms' charges, and gives any maximum of the density on a bond between two like atoms of a non-metal or metalloid to those atoms.", "The values leave out spin–orbit coupling.", "The remaining notes are on the crystal's structure and ground state.", "The gap in r²SCAN is typically 20 to 30% too narrow, by our tests.", "With spin–orbit coupling a gap in r²SCAN is usually too narrow, so it needn't be nearer the real one than the gap without."], "structure": {"cell": {"a": 8.292, "c": 5.298}, "sites": [["Li", "8h", 0.199, 0.3897, 0], ["U", "2a", 0, 0, 0], ["S", "2b", 0, 0, 0.5], ["S", "8h", 0.0896, 0.7118, 0]], "relaxed_in": "r²SCAN", "starting_structure": "a calculated one from the Alexandria database"}, "values": {"mean_charges_e": {"Li": 0.9, "U": 2.18, "S": -1.16}, "mean_basin_volumes_Å3": {"Li": 3.7, "U": 17.1, "S": 30.1}}, "ground_state": {"method": "r²SCAN", "program": "our DFT code", "energy_above_hull_meV_per_atom": 22, "magnetic_order": "none"}, "run_times": {"this_property": ["Our DFT code, r²SCAN single point with Bader charges (10 atoms, 256 k-points): 13 s on 4 vCPUs (AMD EPYC)."]}}